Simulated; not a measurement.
{"formula": "YbNi4B", "space_group": "P6/mmm", "property": "relaxed structure and formation energy", "method": {"name": "r²SCAN", "program": "dft", "known_error": "On alloys and other crystals with few anions or none in our tests, it missed measured formation enthalpies by 0.05 eV per atom and volumes by 1.5% on average."}, "notes": ["A learned potential took the relaxation's first steps, and DFT finished it. No distortion of lower symmetry was looked for, except any that an order of spins or orbitals brings, so the crystal may be unstable against one.", "The hull is built from a list of measured and predicted phases of these elements, in the same method. Most of those were relaxed by a learned potential and then loosely by DFT, which in a few left the potential's cell as it was.", "In our tests the cohesive energies of 22 transition metals missed by 0.4 eV per atom on average, and a compound carries its elements' errors in proportion.", "The states at the Fermi level are averaged over about 0.1 eV.", "A label such as Yb1 counts that element's sites, in the structure's order.", "The formation energy is relative to fcc Yb, ferromagnetic fcc Ni and α-rhombohedral B.", "r²SCAN binds trivalent Yb too weakly, by about 0.6 eV for each Yb atom beyond its usual error, and divalent YbCl₂ by 0.4, in our tests against measurement. It also puts Yb's filled 4f levels too high, which narrows the gap of a compound of divalent Yb or closes it.", "r²SCAN can give a metal moments that are too large, or that the real one lacks, and can choose the wrong order."], "caution": "Some of these results are doubtful; see the notes after them.", "structure": {"cell": {"a": 4.937, "c": 6.828}, "sites": [["Yb", "1a", 0, 0, 0], ["Yb", "1b", 0, 0, 0.5], ["Ni", "2c", "1/3", "2/3", 0], ["Ni", "6i", 0.5, 0, 0.2923], ["B", "2d", "1/3", "2/3", 0.5]], "relaxed_in": "r²SCAN", "before_relaxation": {"source": "a calculated one from the Materials Project", "space_group": "P6/mmm", "cell": {"a": 4.949, "c": 6.857}, "sites": [["Yb", "1a", 0, 0, 0], ["Yb", "1b", 0, 0, 0.5], ["Ni", "2c", "1/3", "2/3", 0], ["Ni", "6i", 0.5, 0, 0.2939], ["B", "2d", "1/3", "2/3", 0.5]]}}, "values": {"formation_energy_eV_per_atom": -0.393, "energy_above_hull_meV_per_atom": 0, "cohesive_energy_eV_per_atom": 4.86, "band_gap_eV": 0.0, "states_at_fermi_level_per_eV_per_atom": 1.06, "unenhanced_sommerfeld_coefficient_mJ_per_K2_per_mol_of_atoms": 2.5, "density_g_per_cm3": 9.65, "volume_Å3_per_atom": 12.01, "magnetic_order": "antiferromagnetic", "kind_of_order_is_decided_in_this_method": true, "net_moment_μB_per_formula_unit": 0.0, "dimensions_of_bonding": 3, "is_polar": false, "nearest_neighbours_Å": {"Ni–B": 2.01, "Ni–Ni": 2.45, "Yb–Ni": 2.85}, "neighbours": {"Yb1": "18 Ni (6 at 2.85 and 12 at 3.17 Å) and 2 Yb at 3.41 Å", "Yb2": "12 Ni at 2.85 Å, 6 B at 2.85 Å and 2 Yb at 3.41 Å", "Ni1": "9 Ni (6 at 2.45 and 3 at 2.85 Å) and 3 Yb at 2.85 Å", "Ni2": "2 B at 2.01 Å (90° apart), 6 Ni (2 at 2.45 and 4 at 2.47 Å) and 4 Yb (2 at 2.85 and 2 at 3.17 Å) [1 more Ni at 2.84 Å]", "B": "6 Ni at 2.01 Å and 3 Yb at 2.85 Å [BNi₆Yb₃ tricapped trigonal prism]"}, "lowest_mixture_of_other_formulas": [{"formula": "Yb5Ni19B6", "space_group": "P6/mmm", "share_of_atoms": 0.625, "formation_energy_eV_per_atom": -0.402, "structure_is_by_analogy": true}, {"formula": "Yb3Ni13B2", "space_group": "P6/mmm", "share_of_atoms": 0.375, "formation_energy_eV_per_atom": -0.323, "structure_is_from": "the Materials Project"}], "energy_above_that_mixture_meV_per_atom": -21}, "notes_on_the_results": {"notes": ["Another structure of this formula, one built by analogy with a form of NdNi₄B, in space group Imma, lies 5 meV per atom above the crystal, which counts as a tie, and has nearly the same volume.", "The relaxed crystal is itself among the listed phases, one from the Materials Project, and the Materials Project or the COD lists a sample in its space group.", "Its bands and formation energy have no values with spin–orbit coupling, since the run with it ended with other moments than the run without, which may or may not be the coupling's doing. Those runs have no gap, with the coupling or without it."]}, "run_times": {"relaxation_and_ground_state": ["r²SCAN single point, 2 runs (12 atoms): 31 s (384 k-points, light settings) and 3.9 min (100 k-points, spin-polarised) on 4 vCPUs (AMD EPYC).", "r²SCAN single point, 8 runs (spin-polarised): from 1.7 min (24 atoms, 192 k-points, light settings) to 88 min (48 atoms, 288 k-points) on 16 vCPUs (AMD EPYC), summing to 1.9 h.", "r²SCAN single point, 6 runs (spin-polarised): from 6.5 min (24 atoms, 192 k-points, light settings) to 2.3 h (48 atoms, 150 k-points) on 32 vCPUs, summing to 6.6 h.", "r²SCAN relaxation, with its SCF unconverged, 2 runs (spin-polarised): 70 s (12 atoms, 384 k-points) and 7.9 min (24 atoms, 576 k-points) on 16 vCPUs (AMD EPYC).", "r²SCAN relaxation, 2 runs (12 atoms, spin-polarised): 4.1 min (800 k-points, 4 steps) and 10 min (384 k-points, 7 steps) on 16 vCPUs (AMD EPYC).", "r²SCAN relaxation, 2 runs (spin-polarised, 4 steps): 36 min (24 atoms, 576 k-points) and 4.5 h (48 atoms, 150 k-points) on 32 vCPUs.", "r²SCAN single point, with its SCF unconverged (12 atoms, 384 k-points, spin-polarised, light settings): 3.6 min on 4 vCPUs (AMD EPYC).", "r²SCAN single point, with its SCF unconverged, 4 runs (spin-polarised): from 11 min (24 atoms, 576 k-points) to 87 min (48 atoms, 288 k-points) on 16 vCPUs (AMD EPYC), summing to 3.0 h.", "r²SCAN single point, out of memory (48 atoms, 288 k-points, spin-polarised): 3 s on 32 vCPUs (Intel Xeon).", "r²SCAN single point with band energies, with its SCF unconverged (24 atoms, 576 k-points, bands at 162 k-points, spin-polarised): 9.4 min on 16 vCPUs (AMD EPYC).", "r²SCAN single point with band energies (24 atoms, 576 k-points, bands at 162 k-points, spin-polarised): 5.6 min on 32 vCPUs (AMD EPYC).", "r²SCAN single point with density of states (24 atoms, 90 k-points, 720-point k-mesh for the density of states, spin-polarised): 9.0 min on 16 vCPUs (AMD EPYC).", "r²SCAN+SOC single point with density of states, with its SCF unconverged, 2 runs (24 atoms, 90 k-points, 720-point k-mesh for the density of states): 26 to 29 min each on 16 vCPUs (AMD EPYC).", "r²SCAN+SOC single point with density of states (24 atoms, 90 k-points, 720-point k-mesh for the density of states): 65 min on 32 vCPUs (AMD EPYC).", "Together these used 516 vCPU-hours."]}}